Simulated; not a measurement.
{"film": "Co", "face": "Co(0001)", "precursor": "Co(Me-amd)2", "co_reactants": ["(CH3)3CNH2"], "abbreviations": {"HMe-amd": "N,N'-dimethylacetamidine, C4H10N2", "Me-amd": "N,N'-dimethylacetamidinate, C4H9N2"}, "about": "A calculated cycle of thermal atomic layer deposition (ALD), in growth on one face of the film itself, so it says nothing of nucleation on another material. Its values are calculated, and use a measurement only where they say so. The precursor and the process may never have been tried, and volatility wasn't calculated. * marks an adsorbed species, (g) a gas and (s) a solid. Formulas show which atoms are joined, and no multiple bonds.", "caveat": "In rev-vdW-DF2's tests of this slab with Cl, CO and an adatom, a finer k-mesh than the energies' moved an energy of adsorption by up to 0.02 eV (1.2%), a wider cell (where the site was the same) by 0.01 eV (0.7%), and more held layers by 0.02 eV (0.9%), where the percentages are of those energies' mean size. r²SCAN+rVV10 makes the clean slab a stronger magnet than rev-vdW-DF2 does (1.80 μB an atom against 1.67), and can stand apart on it: counted from CH₄ and H₂, it puts a C atom 0.67 eV higher, against at most 0.13 on the pure metals without spin.", "series": ["Thermal ALD on Co(0001) with (CH3)3CNH2, in which the metal's precursor changes", "Thermal ALD on Co(0001) from Co(Me-amd)2, in which the co-reactant changes", "Thermal ALD from Co(Me-amd)2 and (CH3)3CNH2, in which the film or its face changes"], "conditions": "Co(Me-amd)2 at 10 Pa for 2 s, then (CH3)3CNH2 at 100 Pa for 10 s, each followed by 5 s in vacuum.", "method": {"slab": "The slab was cut from the crystal at rev-vdW-DF2's lattice (a = 2.478, c = 4.003 Å), and is 6.0 Å thick, with its lowest 50% of atoms held. It's a magnet in rev-vdW-DF2, with up to 1.7 μB on an atom, and the learned potentials that proposed its structures take no spin.", "dft": "Plane-wave PAW DFT in our DFT code. Each adsorbed fragment and each step was calculated alone on a slab about 11 to 14 Å wide. Learned potentials proposed poses and paths, and rev-vdW-DF2 gave the structures and the adsorbates' harmonic vibrations. r²SCAN+rVV10, optB88-vdW and RPBE are single points on those. optB88-vdW is close kin to rev-vdW-DF2, so their agreement shows little. RPBE has no dispersion, and can leave a molecule unbound on those structures, which acts as a false barrier to its landing, so its kinetics means little for bulky precursors.", "network": "The steps were listed by rule: the loss of each ligand, the scissions of small fragments, chosen transfers of H and of ligands, and the ways to volatile products. A step outside that list may be faster. A metal complex or silane that any of our cycles doses is taken only in the pose in which it lands, even where a step makes it on the face. Some have a form that is lower by 0.2 to about 2 eV, so such a step can be far too slow. A larger ligand breaks down only by the one or two routes that a rough search with the learned potential PET-MAD found easiest, and takes H in one order. That choice matters: for one Ru precursor, adding other cycles' carbon fragments cut the growth 7 to 600 times, and the precursor's own deposition thousands of times.", "rates": "Harmonic transition-state theory, on the adsorbates' own modes less a saddle's lowest, with those under 50 cm⁻¹ raised to that, and ideal gases with their full entropy. There's no tunnelling, and equivalent paths count once. Diffusion and a molecule's landing in its adsorbed state are assumed to have no barrier. An atom joins or leaves a solid, with no barrier, as a bare adatom. On a flat face a lone one usually lies well above the solid, so the last ligand may leave more easily at a real step or island. A metal atom can also do so with one of the face's O, as at a kink, and in a further run with one halogen. Either can give etching, which may or may not be real. Where DFT's layers of a compound film's own elements, or of Al or Zn, gather into islands, atoms also pass straight between those and the solids, which can speed etching as well as growth, though a step's values are a lone adatom's. Other atoms first have to leave theirs.", "simulation": "Our own mean-field rate equations, with 15 sites a nm² and nothing fitted to measurements, ran from the clean face for up to 100 cycles. Residues can go on building up for thousands, so even a growth that isn't marked as still changing may later fall, or stop. By-products never return, one with a metal, Si or B but no C or H leaves no faster than its vapour pressure in that functional allows (where it isn't also a reactant, and the calculated solids and 100 Pa of O2 can make it up; RPBE's is often many powers of ten above the others', and can give false etching), and the face keeps its structure. In a cycle, residues stay on top and block the face, and a solid that their chemical potentials favour is only noted. The precursor was also run by itself, on the steps that all its cycles on this face share, and once more with its metal's carbides, nitrides, oxides and phosphides free to grow and one atomic layer of the film within reach. Any carbon of its own can also become graphite, with no barrier, in a third such run, and in no other. In those three its own O, and its N except on a nitride, are crowded as its other fragments are. No other solid has a surface of its own, so the model can miss the growth of an oxide that ends a real window. The cycles ended sooner only where they repeated exactly, or were very slow to integrate. Any others are marked as still changing if their deposit varied by over 5% plus 0.005 atoms a nm² in the last 30, unless they swing. A swing's mean can depend on the time steps. Bare foreign adatoms that are under 1e-20 a site name no solid, unless the face also holds islands of them, or bare carbon chains.", "crowding": "A fragment's binding weakens as in DFT's layers of it, or of one with the same two or more atoms other than H, and steeply beyond the densest, which a small cell can make too sharp for a large ligand. Any other, and NH3, is raised by the layer's spreading pressure times its van der Waals footprint, and if it's volatile by at most its binding. Any attraction in DFT's layers is left out, unless single atoms gather into islands. A gas with a calculated vapour pressure counts as volatile above 1e-4 Pa, a sharp switch that can itself start or stop the growth. Only this cycle's own layers lend their curves, so another cycle on this face may crowd the same fragment differently. A molecule that may lie on top of the layer takes almost no room, so one that evaporates slowly can pile up past a layer. A metal complex's saddle is raised as its reactants are, and any other by the mean of its two sides. There are no hydrogen bonds between unlike species, so NH3 and H2O are hindered too much. In 5678 of our rev-vdW-DF2 calculations of a fragment or a saddle in a layer of another, made after this rule was chosen, the mean rise was 0.52 eV, and 0.80 eV by this rule, whose mean error was 0.50 eV (77% of the rises' mean size). 40% of those layers were of O, CO, Cl or F, and 75% on pure metals. A full layer can jam, since a step's products need their whole size in it, which can give a false lack of growth. Growth can be very sensitive to those sizes: making one residue 7% smaller cut one cycle's a hundredfold, and giving fragments that differ only in H their own sizes, in place of one, moved some onsets by over 200 K, in several functionals alike. The model also assumes that H crowds only H, that bare metal atoms crowd only each other, that a co-reactant's own O, N, halogen, Si, B, Al or Zn species crowd only each other (but for O beside a halide or oxide precursor), and that all the rest crowd each other. In DFT's layers those groups do crowd each other. The assumption stands in for a real layer's defects and for reactions on top of it, so the groups' amounts can add up to more than a real face holds. One further run has a single group. Where a layer was calculated in two cells, and its lone fragment binds more strongly in the wider one than in the narrower, that gain is left out, as is any smaller repulsion."}, "checks_against_measurements": ["This model missed our pass mark against published processes (70% of each outcome right, and temperatures within 50 K, better than guessing their median and 75% in order). So did an earlier version, whose cases guided its changes. It ran at its own doses, on flat faces, and is fitted to no case, but wasn't built blind to any. Growth counted, self-limited or not, at any temperature that the paper tried, unless one foreign solid stayed favoured. The figures are rev-vdW-DF2's. Its new cases are too few for a pass. Of 6 processes that grew the metal, it grew it in 3, but all of those are just old cases with one more dose. In 6 that grew an oxide or a nitride, it grew no metal, but nothing else either. For 7 precursors, its temperatures of decomposition were a mean 219 K from the published ones (42% of the absolute temperature; +162 K with its sign), or 120 K (23%; +40 K) if their carbon can become graphite, against 85 K for guessing their median. Many of the published ones are only upper bounds, and one is disputed. On the old cases, which are no test of the changes, it grew the metal in 19 of the 24 that did (RPBE in 4, and rev-vdW-DF2 in 2 if every adsorbate crowds every other), and wrongly in 3 of the 11 that didn't. It was off by 78 K (16%; +58 K) in 18 lowest reported temperatures of growth, against 47 K for guessing, and by 267 K (50%; +255 K) in 8 of decomposition, or 126 K (24%; +37 K) with graphite, against 86 K. Temperatures outside 50 to 650 °C count as those ends, and without graphite 9 of the 15 precursors didn't decompose below 650 °C. Most of the processes that grew the metal burn the ligands of Ru, Rh or Ir, and none confirms the model's growth from a chloride, or of a silicide or an aluminide.", "The model also missed our pass mark on published processes for Co, Cu, Ni, Pt, W and four nitrides, with no silicide or aluminide among them. They were listed beforehand, but the model was then changed after runs on closely related cycles, and a few weren't calculated. In rev-vdW-DF2 it grew the metal in 13 of 15 that did (7 if every adsorbate crowds every other, and 4 in RPBE), though two of those were only a Cu precursor's own decomposition. The count stayed at 13 until more of nitrogen's steps were added, which made it 14, but that came after these results had been seen, so the gain is no test. It grew the metal in just 2 of 12 more that had been set aside as poorer tests. It grew a conducting nitride in 2 of 10 that did, and only from 450 °C. Of 28 that gave an oxide, another nitride or nothing, it wrongly grew the conductor in 11 (4 with that crowding), and nothing in 14. With O₂ or O₃ as the only co-reactant, all 12 processes of Co, Cu, Ni and W really gave oxides, but it gave the metal in 7. It was off by a mean 122 K (23% of the absolute temperature; +89 K with its sign) in 11 lowest reported temperatures of growth, most of all on the nitrides, against 79 K for guessing their median. In 11 temperatures of decomposition, many only bounds and none on Cu or Ni, it was off by 264 K (51%; +264 K), or 135 K (26%; +84 K) with graphite, against 66 K. Those figures count as 650 °C the 2 that didn't grow below that, and the 7 that didn't decompose (1 with graphite).", "Against the tabulated enthalpies of 26 whole reactions of 12 precursors (halides, carbonyls and RuO₄), for each molecule of precursor, the mean absolute error was 1.57 eV (47% of the mean size) in rev-vdW-DF2, 1.59 (47%) in r²SCAN+rVV10, 1.94 (57%) in optB88-vdW and 1.76 (52%) in RPBE. Every one was too far uphill in every method, so the methods' spread doesn't show this error. VASP repeated three of them in all but RPBE, and was a further 0.05 to 0.36 eV uphill (2% to 13% of the error). In rev-vdW-DF2, 93 differences between them of over 0.3 eV (5.1 on average) were 15% off, and 95% had the right sign. So rev-vdW-DF2 missed our pass mark (0.5 eV and 15%). For 3 that burn two precursors' ligands, the mean absolute error was 5.53 eV (8.9% of the mean size) in rev-vdW-DF2, 4.46 (7.1%) in r²SCAN+rVV10, 5.67 (9.1%) in optB88-vdW and 4.88 (7.8%) in RPBE. So rev-vdW-DF2 missed our pass mark (the same).", "Against 15 barriers of small molecules on Ru, Rh, Ir and NiAl, derived from measurements (three are those of functionals that match molecular beams, one of them RPBE), the mean absolute error was 0.41 eV (46% of the mean size) in rev-vdW-DF2, 0.50 (55%) in r²SCAN+rVV10, 0.35 (39%) in optB88-vdW and 0.16 (18%) in RPBE. On average rev-vdW-DF2 put the 7 from the gas 0.56 eV (77%) too low, the 5 splittings on the surface 0.29 eV (31%) too low and the 3 recombinations 0.28 eV (22%) too high. In rev-vdW-DF2, 29 differences between them of over 0.2 eV (0.87 on average) were 58% off, and 86% had the right sign. So rev-vdW-DF2 missed our pass mark (0.2 eV and 25%, with differences under 50% off and 85% right in sign). RPBE met it. Trends between faces are barely tested. No measured case had a halogen, a precursor or a large ligand, or was on Mo or a silicide.", "Against 9 binding energies of H, O and small molecules on Ru, Rh and Ir, derived from measurements, the mean absolute error was 0.33 eV (29% of the mean size) in rev-vdW-DF2, 0.49 (43%) in r²SCAN+rVV10, 0.33 (29%) in optB88-vdW and 0.29 (25%) in RPBE. In rev-vdW-DF2, all of them were too strong. RPBE's error is mostly that of NH₃ and two alkanes, which it binds too weakly or not at all. In rev-vdW-DF2, 7 differences between them of over 0.2 eV (0.61 on average) were 25% off, and 100% had the right sign. So rev-vdW-DF2 missed our pass mark (0.2 eV and 25%, with differences under 50% off and 85% right in sign). Trends between faces are barely tested. No measured case had a halogen, a precursor or a large ligand, or was on Mo or a compound."], "this_network": {"fragments": 72, "steps": {"with a saddle": 110, "left out for want of a value": 1}, "layers": 12, "left_out": ["CH3NH2* → CH3* + NH2*"]}, "how_steps_are_given": "Each functional's list is the reaction energy and the barrier (electronic, in eV), and log10 of the rate constant per second at 200, 300 and 400 °C. All are for the bare face, and count from reactants that lie apart, so crowding changes them. A rate is the constant times each reactant's coverage, and a landing's is for one site at its dose's pressure. The bonds and the prefactor are rev-vdW-DF2's, and the prefactor goes with the electronic barrier at 300 °C. The lists of fastest steps rank only scissions, chosen transfers and desorption, and not additions or most other reverse steps, which may be faster.", "cycle": {"simulation": "rev-vdW-DF2's at 400 °C", "outcome": "no growth of Co, with solid C favoured", "route": "A closed route for one unit of film, which doesn't run at any useful rate. It's pieced together from the commonest steps in any of that simulation's cycles, with a preference for taking up a co-reactant and for ordinary by-products.", "net": {"reaction": "Co(Me-amd)2(g) + 21/10 (CH3)3CNH2(g) → Co(s) + 21/10 CH3C(CH2)NH2(g) + 14/5 CHCNH2(g) + 3/5 N2(g) + 9/2 CH4(g)", "electronic energy, and free energy at 200, 300 and 400 °C with each gas at 1 bar, in eV": {"rev-vdW-DF2": [5.99, 0.27, -0.79, -1.85], "r²SCAN+rVV10": [6.5, 0.78, -0.28, -1.33], "optB88-vdW": [5.95, 0.23, -0.83, -1.88], "RPBE": [4.1, -1.62, -2.68, -3.73]}, "agreement": "The functionals agree on the sign at 300 °C, where they differ by up to 2.40 eV, or 210% of its mean size.", "by_other_methods": {"about": "Enthalpy at 298 K, partly from measurement. The gases and the solid's free atoms are in each method, in Gaussians, with rev-vdW-DF2's vibrations. The atoms condense by their elements' measured enthalpies of sublimation (CRC Handbook, 2000), and a compound forms from its elements in rev-vdW-DF2. It has no spin–orbit coupling, whose lowering of a heavy atom would put deposition further downhill. No rate or simulation uses it. Against the tabulated enthalpies of 12 reductions of gaseous halides and oxides by H₂, the mean absolute error was 0.46 eV (20% of the mean size) in ωB97M-V, 0.55 (23%) in ωB97M(2) and 0.35 (15%) in CCSD(T). So ωB97M-V missed our pass mark (0.5 eV and 15%). On the 26 reactions by which the slabs' methods were checked, the mean absolute error was 0.72 eV (21% of the mean size) in ωB97M-V, 0.85 (25%) in ωB97M(2) and 0.32 (9.4%) in CCSD(T). On the 3 that burn ligands, the mean absolute error was 1.68 eV (2.7% of the mean size) in ωB97M-V, 1.68 (2.7%) in ωB97M(2) and 0.32 (2.1%) in CCSD(T) (on the 1 that gave a value). No scored case had Rh or Ir. The double hybrid ωB97M(2) can break down on Ni and Co complexes: it gives 4.0 eV for Ni(CO)4 → Ni + 4 CO, over twice CCSD(T)'s 1.9. No scored case had Co.", "enthalpy_at_25_°C_eV": {"ωB97M-V": 5.17, "ωB97M(2)": 5.42}}}, "doses": [{"dose": "Co(Me-amd)2", "sum": "Co(Me-amd)2(g) → Co(s) + 3/5 N2(g) + 9/2 CH4(g) + 7/2 C* + 14/5 N*", "steps": [{"step": "Co(Me-amd)2(g) → Co(Me-amd)2*", "rev-vdW-DF2": [-3.46, 0.0, 3.7, 3.7, 3.7], "r²SCAN+rVV10": [-3.56, 0.0, 3.7, 3.7, 3.7], "optB88-vdW": [-3.42, 0.0, 3.7, 3.7, 3.7], "RPBE": [0.11, 0.11, -9.7, -9.4, -9.1]}, {"step": "Co(Me-amd)2* → Co(CH3NC(CH3)NCH2)(Me-amd)* + H*", "rev-vdW-DF2": [-0.06, 0.66, 7.4, 8.3, 9.0], "r²SCAN+rVV10": [0.13, 0.83, 5.5, 6.8, 7.7], "optB88-vdW": [0.06, 0.78, 6.1, 7.3, 8.1], "RPBE": [0.32, 1.0, 3.8, 5.4, 6.5], "bonds_at_the_saddle": "C–H 1.49 Å", "log10_prefactor": 14.2}, {"step": "Co(CH3NC(CH3)NCH2)(Me-amd)* → Co(Me-amd)* + CH3NC(CH3)NCH2*", "rev-vdW-DF2": [0.12, 0.94, 4.4, 6.2, 7.4], "r²SCAN+rVV10": [-0.26, 0.5, 9.1, 10.0, 10.7], "optB88-vdW": [0.0, 0.89, 4.9, 6.6, 7.7], "RPBE": [-0.83, 0.72, 6.8, 8.1, 9.1], "bonds_at_the_saddle": "Co–N 3.36 Å", "log10_prefactor": 14.4}, {"step": "Co(Me-amd)* → Co* + Me-amd*", "rev-vdW-DF2": [0.01, 0.22, 10.8, 11.1, 11.4], "r²SCAN+rVV10": [-0.04, 0.31, 9.8, 10.4, 10.8], "optB88-vdW": [0.03, 0.2, 11.0, 11.3, 11.6], "RPBE": [0.01, 0.17, 11.2, 11.5, 11.7], "bonds_at_the_saddle": "Co–N 2.85 Å", "log10_prefactor": 13.1}, {"step": "Me-amd* → CH3NC(CH3)NCH2* + H*", "rev-vdW-DF2": [-0.08, 0.61, 8.0, 8.9, 9.5], "r²SCAN+rVV10": [0.13, 0.75, 6.4, 7.6, 8.4], "optB88-vdW": [-0.01, 0.71, 6.9, 8.0, 8.8], "RPBE": [0.08, 0.76, 6.4, 7.5, 8.4], "bonds_at_the_saddle": "C–H 1.53 Å", "log10_prefactor": 14.2}, {"step": "CH3NC(CH3)NCH2* → CH3NC(CH3)NCH* + H*", "times": "2", "rev-vdW-DF2": [-0.24, 0.3, 11.1, 11.5, 11.8], "r²SCAN+rVV10": [-0.26, 0.26, 11.6, 11.9, 12.1], "optB88-vdW": [-0.15, 0.42, 9.9, 10.5, 10.9], "RPBE": [-0.13, 0.43, 9.8, 10.4, 10.8], "bonds_at_the_saddle": "C–H 1.58 Å", "log10_prefactor": 14.2}, {"step": "CH3NC(CH3)NCH* → CH3NC(CH3)NC* + H*", "times": "2", "rev-vdW-DF2": [-0.18, 1.0, 3.0, 4.6, 5.7], "r²SCAN+rVV10": [-0.09, 1.31, -0.3, 1.9, 3.4], "optB88-vdW": [-0.19, 1.11, 1.9, 3.7, 4.9], "RPBE": [-0.34, 1.42, -1.4, 0.9, 2.6], "bonds_at_the_saddle": "C–H 1.62 Å", "log10_prefactor": 13.4}, {"step": "CH3NC(CH3)NC* → CH2NC(CH3)NC* + H*", "times": "2", "rev-vdW-DF2": [0.01, 0.74, 5.8, 7.0, 7.8], "r²SCAN+rVV10": [-0.23, 0.78, 5.4, 6.6, 7.5], "optB88-vdW": [0.17, 0.86, 4.5, 5.9, 6.8], "RPBE": [0.43, 0.99, 3.1, 4.7, 5.8], "bonds_at_the_saddle": "C–H 1.54 Å", "log10_prefactor": 13.5}, {"step": "CH2NC(CH3)NC* → CHNC(CH3)NC* + H*", "times": "2", "rev-vdW-DF2": [-0.24, 0.38, 10.2, 10.7, 11.1], "r²SCAN+rVV10": [0.02, 0.54, 8.5, 9.3, 9.9], "optB88-vdW": [-0.21, 0.42, 9.7, 10.3, 10.8], "RPBE": [-0.25, 0.46, 9.3, 10.0, 10.5], "bonds_at_the_saddle": "C–H 1.59 Å", "log10_prefactor": 14.0}, {"step": "CHNC(CH3)NC* → CNC(CH3)NC* + H*", "times": "2", "rev-vdW-DF2": [-0.55, 0.23, 12.5, 12.8, 13.0], "r²SCAN+rVV10": [-0.6, 0.12, 13.0, 13.1, 13.1], "optB88-vdW": [-0.53, 0.27, 12.1, 12.4, 12.7], "RPBE": [-0.7, 0.07, 13.0, 13.1, 13.1], "bonds_at_the_saddle": "C–H 1.39 Å", "log10_prefactor": 14.8}, {"step": "CNC(CH3)NC* → CNC(CH2)NC* + H*", "times": "2", "rev-vdW-DF2": [0.61, 1.38, -1.5, 0.8, 2.4], "r²SCAN+rVV10": [0.6, 1.53, -3.1, -0.5, 1.3], "optB88-vdW": [0.64, 1.55, -3.3, -0.7, 1.1], "RPBE": [0.74, 2.1, -9.2, -5.5, -3.0], "bonds_at_the_saddle": "C–H 1.53 Å", "log10_prefactor": 13.0}, {"step": "CNC(CH2)NC* → CH2CNC* + CN*", "times": "2", "rev-vdW-DF2": [0.28, 1.16, 0.7, 2.7, 4.1], "r²SCAN+rVV10": [0.17, 1.3, -0.8, 1.5, 3.1], "optB88-vdW": [0.38, 1.28, -0.6, 1.7, 3.2], "RPBE": [0.86, 1.76, -5.8, -2.6, -0.4], "bonds_at_the_saddle": "N–C 1.98 Å", "log10_prefactor": 12.9}, {"step": "CH2CNC* → CH2C* + CN*", "times": "2", "rev-vdW-DF2": [-0.82, 0.32, 10.4, 11.0, 11.4], "r²SCAN+rVV10": [-1.02, 0.19, 11.8, 12.2, 12.4], "optB88-vdW": [-0.85, 0.3, 10.6, 11.2, 11.6], "RPBE": [-0.83, 0.27, 11.0, 11.5, 11.8], "bonds_at_the_saddle": "N–C 1.78 Å", "log10_prefactor": 13.9}, {"step": "CH2C* → CHC* + H*", "times": "2", "rev-vdW-DF2": [-0.21, 0.66, 7.3, 8.3, 8.9], "r²SCAN+rVV10": [-0.42, 0.54, 8.5, 9.3, 9.8], "optB88-vdW": [-0.1, 0.79, 5.9, 7.1, 8.0], "RPBE": [-0.03, 0.85, 5.3, 6.6, 7.5], "bonds_at_the_saddle": "C–H 1.37 Å", "log10_prefactor": 14.0}, {"step": "CHC* → C2* + H*", "times": "2", "rev-vdW-DF2": [0.48, 1.22, 1.7, 3.8, 5.3], "r²SCAN+rVV10": [0.34, 1.28, 1.1, 3.3, 4.9], "optB88-vdW": [0.49, 1.25, 1.4, 3.5, 5.1], "RPBE": [0.53, 1.31, 0.8, 3.1, 4.7], "bonds_at_the_saddle": "C–H 1.69 Å", "log10_prefactor": 14.6}, {"step": "C2* → 2 C*", "times": "2", "rev-vdW-DF2": [0.29, 1.45, -2.0, 0.7, 2.5], "r²SCAN+rVV10": [1.29, 2.15, -9.4, -5.5, -2.7], "optB88-vdW": [0.31, 1.49, -2.4, 0.3, 2.2], "RPBE": [0.58, 1.64, -4.0, -1.0, 1.1], "bonds_at_the_saddle": "C–C 1.90 Å", "log10_prefactor": 13.4}, {"step": "CN* → C* + N*", "times": "4", "rev-vdW-DF2": [0.22, 1.84, -6.4, -3.0, -0.7], "r²SCAN+rVV10": [1.23, 2.4, -12.3, -7.9, -4.8], "optB88-vdW": [0.25, 1.89, -6.8, -3.4, -1.0], "RPBE": [0.56, 2.03, -8.4, -4.7, -2.1], "bonds_at_the_saddle": "C–N 1.82 Å", "log10_prefactor": 13.2}, {"step": "C* + H* → CH*", "times": "9/2", "rev-vdW-DF2": [-0.28, 0.75, 5.6, 7.0, 8.0], "r²SCAN+rVV10": [-0.4, 0.82, 4.9, 6.4, 7.5], "optB88-vdW": [-0.33, 0.76, 5.5, 7.0, 8.0], "RPBE": [-0.44, 0.75, 5.6, 7.0, 8.0], "bonds_at_the_saddle": "C–H 1.66 Å", "log10_prefactor": 13.7}, {"step": "CH* + H* → CH2*", "times": "9/2", "rev-vdW-DF2": [0.38, 0.57, 7.3, 8.4, 9.1], "r²SCAN+rVV10": [0.24, 0.61, 6.9, 8.0, 8.8], "optB88-vdW": [0.37, 0.59, 7.1, 8.2, 9.0], "RPBE": [0.31, 0.56, 7.4, 8.4, 9.2], "bonds_at_the_saddle": "C–H 1.58 Å", "log10_prefactor": 13.4}, {"step": "CH2* + H* → CH3*", "times": "9/2", "rev-vdW-DF2": [-0.1, 0.55, 7.5, 8.6, 9.4], "r²SCAN+rVV10": [-0.29, 0.56, 7.5, 8.6, 9.3], "optB88-vdW": [-0.14, 0.55, 7.5, 8.6, 9.4], "RPBE": [-0.22, 0.55, 7.6, 8.7, 9.4], "bonds_at_the_saddle": "C–H 1.71 Å", "log10_prefactor": 13.5}, {"step": "CH3* + H* → CH4*", "times": "9/2", "rev-vdW-DF2": [0.22, 1.1, 2.5, 4.6, 6.1], "r²SCAN+rVV10": [0.35, 1.29, 0.4, 2.9, 4.7], "optB88-vdW": [0.06, 1.04, 3.2, 5.2, 6.6], "RPBE": [-0.34, 0.93, 4.4, 6.2, 7.5], "bonds_at_the_saddle": "C–H 1.57 Å", "log10_prefactor": 14.3}, {"step": "CH4* → CH4(g)", "times": "9/2", "rev-vdW-DF2": [0.13, 0.13, 11.5, 11.5, 11.5], "r²SCAN+rVV10": [0.16, 0.16, 11.1, 11.2, 11.2], "optB88-vdW": [0.17, 0.17, 11.0, 11.1, 11.2], "RPBE": [-0.06, 0.0, 13.0, 13.1, 12.9], "log10_prefactor": 12.6}, {"step": "2 N* → N2*", "times": "3/5", "rev-vdW-DF2": [0.59, 2.22, -9.6, -5.5, -2.6], "r²SCAN+rVV10": [-0.26, 1.71, -4.2, -1.0, 1.2], "optB88-vdW": [0.5, 2.23, -9.8, -5.6, -2.7], "RPBE": [-0.18, 2.02, -7.4, -3.7, -1.1], "bonds_at_the_saddle": "N–N 1.77 Å", "log10_prefactor": 14.0}, {"step": "N2* → N2(g)", "times": "3/5", "rev-vdW-DF2": [0.58, 0.58, 9.7, 10.6, 11.2], "r²SCAN+rVV10": [0.59, 0.59, 9.5, 10.5, 11.1], "optB88-vdW": [0.57, 0.57, 9.7, 10.6, 11.2], "RPBE": [0.12, 0.12, 13.0, 13.1, 13.1], "log10_prefactor": 15.7}, {"step": "Co* → Co(s)", "reaction_energy_eV": {"rev-vdW-DF2": -1.03, "r²SCAN+rVV10": -0.95, "optB88-vdW": -0.98, "RPBE": -0.94}}]}, {"dose": "(CH3)3CNH2", "sum": "21/10 (CH3)3CNH2(g) + 7/2 C* + 14/5 N* → 21/10 CH3C(CH2)NH2(g) + 14/5 CHCNH2(g)", "steps": [{"step": "(CH3)3CNH2(g) → (CH3)3CNH2*", "times": "21/10", "rev-vdW-DF2": [-1.14, 0.0, 5.0, 4.9, 4.9], "r²SCAN+rVV10": [-1.28, 0.0, 5.0, 4.9, 4.9], "optB88-vdW": [-1.21, 0.0, 5.0, 4.9, 4.9], "RPBE": [-0.12, 0.0, 1.3, 1.3, 1.3]}, {"step": "(CH3)3CNH2* → CH3C(CH2)(CH3)NH2* + H*", "times": "21/10", "rev-vdW-DF2": [0.1, 0.83, 5.0, 6.2, 7.2], "r²SCAN+rVV10": [0.05, 0.93, 3.9, 5.4, 6.4], "optB88-vdW": [0.23, 0.94, 3.8, 5.3, 6.4], "RPBE": [0.54, 1.17, 1.4, 3.3, 4.7], "bonds_at_the_saddle": "C–H 1.58 Å", "log10_prefactor": 13.6}, {"step": "CH3C(CH2)(CH3)NH2* → CH3C(CH)(CH3)NH2* + H*", "times": "21/10", "rev-vdW-DF2": [-0.27, 0.39, 10.2, 10.7, 11.1], "r²SCAN+rVV10": [-0.14, 0.55, 8.5, 9.3, 9.9], "optB88-vdW": [-0.2, 0.46, 9.4, 10.1, 10.6], "RPBE": [-0.13, 0.52, 8.8, 9.5, 10.1], "bonds_at_the_saddle": "C–H 1.61 Å", "log10_prefactor": 14.2}, {"step": "CH3C(CH)(CH3)NH2* → CH3C(C)(CH3)NH2* + H*", "times": "21/10", "rev-vdW-DF2": [-0.26, 0.28, 11.1, 11.5, 11.8], "r²SCAN+rVV10": [-0.13, 0.49, 8.8, 9.6, 10.2], "optB88-vdW": [-0.23, 0.31, 10.8, 11.2, 11.5], "RPBE": [-0.2, 0.38, 10.0, 10.6, 11.0], "bonds_at_the_saddle": "C–H 1.62 Å", "log10_prefactor": 14.0}, {"step": "CH3C(C)(CH3)NH2* → CH3C(C)(CH2)NH2* + H*", "times": "21/10", "rev-vdW-DF2": [0.3, 1.18, 1.5, 3.4, 4.8], "r²SCAN+rVV10": [0.29, 1.27, 0.5, 2.6, 4.1], "optB88-vdW": [0.44, 1.29, 0.4, 2.5, 4.0], "RPBE": [0.67, 1.43, -1.1, 1.2, 2.9], "bonds_at_the_saddle": "C–H 1.61 Å", "log10_prefactor": 13.8}, {"step": "CH3C(C)(CH2)NH2* → CH3C(CH2)NH2* + C*", "times": "21/10", "rev-vdW-DF2": [0.03, 0.58, 7.0, 8.0, 8.7], "r²SCAN+rVV10": [0.23, 0.75, 5.2, 6.5, 7.4], "optB88-vdW": [0.04, 0.62, 6.5, 7.6, 8.4], "RPBE": [0.18, 0.76, 5.0, 6.4, 7.3], "bonds_at_the_saddle": "C–C 2.01 Å", "log10_prefactor": 13.1}, {"step": "CH3C(CH2)NH2* → CH3C(CH2)NH2(g)", "times": "21/10", "rev-vdW-DF2": [1.53, 1.53, 2.5, 5.3, 7.2], "r²SCAN+rVV10": [1.63, 1.63, 1.5, 4.5, 6.5], "optB88-vdW": [1.43, 1.43, 3.6, 6.2, 8.0], "RPBE": [0.12, 0.12, 13.0, 13.1, 13.1], "log10_prefactor": 18.8}, {"step": "C* + N* → CN*", "times": "14/5", "rev-vdW-DF2": [-0.22, 1.63, -3.7, -0.7, 1.4], "r²SCAN+rVV10": [-1.23, 1.17, 1.2, 3.4, 4.9], "optB88-vdW": [-0.25, 1.64, -3.8, -0.8, 1.4], "RPBE": [-0.56, 1.47, -2.0, 0.7, 2.6], "bonds_at_the_saddle": "C–N 1.82 Å", "log10_prefactor": 13.6}, {"step": "CN* + H* → CNH*", "times": "14/5", "rev-vdW-DF2": [0.43, 1.17, 1.7, 3.8, 5.3], "r²SCAN+rVV10": [0.73, 1.26, 0.7, 3.0, 4.6], "optB88-vdW": [0.37, 1.17, 1.6, 3.8, 5.3], "RPBE": [0.18, 1.07, 2.8, 4.7, 6.1], "bonds_at_the_saddle": "N–H 1.36 Å", "log10_prefactor": 14.1}, {"step": "CNH* + H* → CNH2*", "times": "14/5", "rev-vdW-DF2": [-0.19, 1.0, 1.6, 3.5, 4.8], "r²SCAN+rVV10": [-0.07, 1.13, 0.2, 2.3, 3.8], "optB88-vdW": [-0.18, 1.07, 0.9, 2.9, 4.2], "RPBE": [-0.19, 1.15, 0.0, 2.1, 3.6], "bonds_at_the_saddle": "N–H 1.46 Å", "log10_prefactor": 12.3}, {"step": "CNH2* + C* → CCNH2*", "times": "14/5", "rev-vdW-DF2": [-0.13, 0.8, 3.8, 5.3, 6.3], "r²SCAN+rVV10": [-0.7, 0.67, 5.2, 6.5, 7.4], "optB88-vdW": [-0.13, 0.82, 3.6, 5.1, 6.2], "RPBE": [-0.3, 0.76, 4.3, 5.7, 6.7], "bonds_at_the_saddle": "C–C 1.91 Å", "log10_prefactor": 12.3}, {"step": "CCNH2* + H* → CHCNH2*", "times": "14/5", "rev-vdW-DF2": [-0.22, 0.67, 6.6, 7.8, 8.7], "r²SCAN+rVV10": [-0.34, 0.81, 5.1, 6.6, 7.7], "optB88-vdW": [-0.26, 0.68, 6.5, 7.8, 8.7], "RPBE": [-0.32, 0.69, 6.3, 7.6, 8.6], "bonds_at_the_saddle": "C–H 1.69 Å", "log10_prefactor": 13.7}, {"step": "CHCNH2* → CHCNH2(g)", "times": "14/5", "rev-vdW-DF2": [3.13, 3.13, -15.2, -9.5, -5.5], "r²SCAN+rVV10": [3.29, 3.29, -16.8, -10.8, -6.7], "optB88-vdW": [2.98, 2.98, -13.5, -8.1, -4.4], "RPBE": [2.11, 2.11, -4.3, -0.5, 2.2], "log10_prefactor": 18.1}]}]}, "competing_reactions": {"fastest_steps_of_each_reactant_and_ligand": {"Co(Me-amd)2*": [{"step": "Co(Me-amd)2* → Co(CH3NC(CH3)NCH2)(Me-amd)* + H*", "values": "as above"}, {"step": "Co(Me-amd)2* → Co(Me-amd)* + Me-amd*", "rev-vdW-DF2": [0.13, 1.0, 4.1, 5.9, 7.2], "r²SCAN+rVV10": [-0.25, 0.67, 7.6, 8.8, 9.6], "optB88-vdW": [0.07, 0.94, 4.6, 6.4, 7.6], "RPBE": [-0.59, 0.7, 7.3, 8.5, 9.4], "bonds_at_the_saddle": "Co–N 2.70 Å", "log10_prefactor": 14.7}, {"step": "Co(Me-amd)2* + H* → Co(Me-amd)* + HMe-amd*", "rev-vdW-DF2": [0.54, 1.95, -5.2, -1.6, 0.9], "r²SCAN+rVV10": [0.25, 1.79, -3.4, -0.2, 2.1], "optB88-vdW": [0.5, 1.93, -4.9, -1.4, 1.1], "RPBE": [-0.04, 1.48, -0.2, 2.5, 4.4], "bonds_at_the_saddle": "Co–N 3.67 Å, N–H 1.38 Å", "log10_prefactor": 15.6}, {"step": "Co(Me-amd)2* → Co(Me-amd)2(g)", "rev-vdW-DF2": [3.46, 3.46, -11.6, -5.3, -0.8], "r²SCAN+rVV10": [3.56, 3.56, -12.6, -6.1, -1.6], "optB88-vdW": [3.42, 3.42, -11.2, -4.9, -0.5], "RPBE": [-0.11, 0.0, 13.0, 13.1, 13.1], "log10_prefactor": 25.2}], "(CH3)3CNH2*": [{"step": "(CH3)3CNH2* → (CH3)3CNH2(g)", "rev-vdW-DF2": [1.14, 1.14, 5.8, 7.7, 9.1], "r²SCAN+rVV10": [1.28, 1.28, 4.3, 6.5, 8.0], "optB88-vdW": [1.21, 1.21, 5.0, 7.1, 8.5], "RPBE": [0.12, 0.12, 13.0, 13.1, 13.1], "log10_prefactor": 17.7}, {"step": "(CH3)3CNH2* → CH3C(CH2)(CH3)NH2* + H*", "values": "as above"}], "Me-amd*": [{"step": "Me-amd* → CH3NC(CH3)NCH2* + H*", "values": "as above"}]}, "the_precursor_alone": {"about": "One dose and purge of the precursor on the clean face at 400 °C, in rev-vdW-DF2's simulation.", "gases_given_off_less_taken_up_per_nm2": {"H2(g)": 25, "HCN(g)": 14, "Co(Me-amd)2(g)": -3.5}, "left_on_each_nm2": {"C*": 14, "C2*": 0.052}, "one_of_its_routes": "Co(Me-amd)2(g) → Co(s) + 4 HCN(g) + 7 H2(g) + 4 C*", "steps": [{"step": "Co(Me-amd)2(g) → Co(Me-amd)2*", "values": "as above"}, {"step": "Co(Me-amd)2* → Co(CH3NC(CH3)NCH2)(Me-amd)* + H*", "values": "as above"}, {"step": "Co(CH3NC(CH3)NCH2)(Me-amd)* → Co(Me-amd)* + CH3NC(CH3)NCH2*", "values": "as above"}, {"step": "Co(Me-amd)* → Co* + Me-amd*", "values": "as above"}, {"step": "Me-amd* → CH3NC(CH3)NCH2* + H*", "values": "as above"}, {"step": "CH3NC(CH3)NCH2* → CH3NC(CH3)NCH* + H*", "times": "2", "values": "as above"}, {"step": "CH3NC(CH3)NCH* → CH3NC(CH3)NC* + H*", "times": "2", "values": "as above"}, {"step": "CH3NC(CH3)NC* → CH2NC(CH3)NC* + H*", "times": "2", "values": "as above"}, {"step": "CH2NC(CH3)NC* → CHNC(CH3)NC* + H*", "times": "2", "values": "as above"}, {"step": "CHNC(CH3)NC* → CNC(CH3)NC* + H*", "times": "2", "values": "as above"}, {"step": "CNC(CH3)NC* → CNC(CH2)NC* + H*", "times": "2", "values": "as above"}, {"step": "CNC(CH2)NC* → CH2CNC* + CN*", "times": "2", "values": "as above"}, {"step": "CH2CNC* → CH2C* + CN*", "times": "2", "values": "as above"}, {"step": "CH2C* → CHC* + H*", "times": "2", "values": "as above"}, {"step": "CHC* → CH* + C*", "times": "2", "rev-vdW-DF2": [0.49, 1.36, -1.0, 1.4, 3.2], "r²SCAN+rVV10": [1.23, 1.84, -6.2, -2.9, -0.5], "optB88-vdW": [0.47, 1.36, -1.1, 1.3, 3.1], "RPBE": [0.66, 1.48, -2.4, 0.3, 2.2], "bonds_at_the_saddle": "C–C 1.91 Å", "log10_prefactor": 13.3}, {"step": "CH* → C* + H*", "times": "2", "rev-vdW-DF2": [0.28, 1.03, 3.3, 5.1, 6.3], "r²SCAN+rVV10": [0.4, 1.22, 1.3, 3.4, 4.9], "optB88-vdW": [0.33, 1.09, 2.7, 4.5, 5.9], "RPBE": [0.44, 1.2, 1.6, 3.6, 5.1], "bonds_at_the_saddle": "C–H 1.66 Å", "log10_prefactor": 14.2}, {"step": "CN* + H* → HCN*", "times": "4", "rev-vdW-DF2": [-0.03, 0.89, 4.2, 5.9, 7.0], "r²SCAN+rVV10": [0.04, 1.07, 2.4, 4.3, 5.7], "optB88-vdW": [-0.03, 0.91, 4.0, 5.7, 6.9], "RPBE": [-0.04, 0.91, 4.0, 5.7, 6.9], "bonds_at_the_saddle": "C–H 1.60 Å", "log10_prefactor": 13.7}, {"step": "HCN* → HCN(g)", "times": "4", "rev-vdW-DF2": [1.91, 1.91, -3.1, 0.4, 2.8], "r²SCAN+rVV10": [2.08, 2.08, -4.9, -1.1, 1.5], "optB88-vdW": [1.76, 1.76, -1.4, 1.7, 3.9], "RPBE": [1.01, 1.01, 6.5, 8.3, 9.5], "log10_prefactor": 17.2}, {"step": "2 H* → H2*, with no saddle by assumption", "times": "7", "note": "Many starts of H2* fell apart as they relaxed on the learned potential PET-MAD, so the simulation lets it split and rejoin with no saddle, beside any path that has one. DFT didn't test that.", "reaction_energy_eV": {"rev-vdW-DF2": 0.81, "r²SCAN+rVV10": 0.94, "optB88-vdW": 0.78, "RPBE": 0.78}}, {"step": "H2* → H2(g)", "times": "7", "rev-vdW-DF2": [0.29, 0.29, 11.6, 12.0, 12.3], "r²SCAN+rVV10": [0.34, 0.34, 11.0, 11.6, 11.9], "optB88-vdW": [0.22, 0.22, 12.4, 12.7, 12.9], "RPBE": [0.02, 0.02, 13.0, 13.1, 13.1], "log10_prefactor": 14.6}, {"step": "Co* → Co(s)", "values": "as above"}]}, "by_thermodynamics": {"about": "Each reactant's most favourable overall reaction by itself or with the film, whatever its rate, among the calculated solids and this network's gases, by rev-vdW-DF2's free energy at 300 °C.", "Co(Me-amd)2": {"reaction": "Co(Me-amd)2(g) → Co(s) + 7/2 C(s) + 2 N2(g) + 9/2 CH4(g)", "electronic energy, and free energy at 200, 300 and 400 °C with each gas at 1 bar, in eV": {"rev-vdW-DF2": [-3.82, -7.5, -8.17, -8.82], "r²SCAN+rVV10": [-3.8, -7.48, -8.15, -8.8], "optB88-vdW": [-3.9, -7.58, -8.25, -8.9], "RPBE": [-4.54, -8.22, -8.89, -9.55]}, "agreement": "The functionals agree on the sign at 300 °C, where they differ by up to 0.74 eV, or 9% of its mean size."}, "(CH3)3CNH2": {"reaction": "(CH3)3CNH2(g) → 5/4 C(s) + 1/2 N2(g) + 11/4 CH4(g)", "electronic energy, and free energy at 200, 300 and 400 °C with each gas at 1 bar, in eV": {"rev-vdW-DF2": [-0.53, -2.19, -2.48, -2.77], "r²SCAN+rVV10": [-0.49, -2.15, -2.44, -2.73], "optB88-vdW": [-0.62, -2.29, -2.58, -2.87], "RPBE": [-0.92, -2.58, -2.88, -3.17]}, "agreement": "The functionals agree on the sign at 300 °C, where they differ by up to 0.44 eV, or 17% of its mean size."}}, "decomposition_in_the_gas": {"method": "Single points in Gaussian bases in our DFT code, on PBE0-D3(BJ) structures, for the single steps that a search with the learned potential OrbMol-v2 found likeliest. Saddles have transition-state theory's rates, and bonds that break without one a ceiling, from rejoining at every collision. The rates are for 10 Pa of the vapour in 100 Pa of N2, and are forward ones alone, so less is lost where the products rejoin. Surfaces, chains and routes of several steps aren't counted, and can be far faster. Against 5 measured rates of silanes' and aluminium alkyls' eliminations at high pressure, the rates were off by a mean factor of 18.1 in ωB97M-V, 19.8 in PBE0-D3(BJ) and 86.0 in r²SCAN-D4. As free-energy barriers, in ωB97M-V, 8 differences between them of over 0.2 eV (0.68 on average) were 29% off, and 100% had the right sign. So ωB97M-V missed our pass mark (tenfold, with differences under 50% off and 85% right in sign). No transition metal's rate was checked, nor the slowing at low pressure. These rates aren't in the simulation.", "Co(Me-amd)2": {"fastest_at_400_°C": "Co(Me-amd)2 → CoH(Me-amd) + CH3NC(CH3)NCH2", "log10 of a ceiling on the calculated channels' forward rate per second at 200, 300 and 400 °C": {"ωB97M-V": [-8.4, -3.3, 0.2], "PBE0-D3(BJ)": [-9.8, -4.4, -0.7], "r²SCAN-D4": [-8.3, -3.6, -0.1], "ωB97M(2)": [-9.2, -4.0, -0.3]}}, "(CH3)3CNH2": {"fastest_at_400_°C": "(CH3)3CNH2 → CH3C(CH3)NH2 + CH3", "log10 of a ceiling on the calculated channels' forward rate per second at 200, 300 and 400 °C": {"ωB97M-V": [-17.9, -11.6, -7.0], "PBE0-D3(BJ)": [-16.1, -9.9, -5.6], "r²SCAN-D4": [-13.8, -7.9, -3.9], "ωB97M(2)": [-18.6, -12.3, -7.6], "CCSD(T)": [-18.3, -11.8, -7.1]}}}}, "simulated_growth": {"about": "Simulated every 25 °C. Growth is the metal's atoms a nm² in the last cycle, and counts from 0.15. It's unlimited, as in chemical vapour deposition, if it's over 30 or if a dose of the precursor by itself still deposits over a quarter as much after 200 to 1,900 s of it, on the shared steps, which lack any traps or routes that this cycle's add. That deposit may then still be changing, by tenfold or more. What one reactant deposits otherwise is named at about that share, and etching is a net loss of the metal. Such rates assume an endless supply of gas. Self-limited growth needn't be saturated, since the cycle may clear the residues that stop a reactant by itself. A window is where growth is self-limited, the metal's share of the deposit is within 9 at.% of the film's, the precursor doesn't go on depositing with its residues, and no foreign solid is named. One is named only if it's favoured at the end of every dose (in unlimited growth, of the precursor's), among the elements and the incomplete set of compounds, nearly all binary, that were calculated. The face also has to hold over one atom a nm² of each of its foreign elements, even if only in whole ligands, so a solid may be favoured within a window too. Of several, the one that gains most for each of its atoms is named, though another may be more stable. All four functionals put every checked deposition from a halide, a carbonyl or RuO4 too far uphill, by about half of its enthalpy's mean size, so a lack of growth, or etching, may be false even where they agree.", "doubt": "The precursor's carbon has no sink in the model's main runs, so any that stays shuts the face, and limits the growth by assumption. A lack of deposition by the precursor alone, or a window's upper end, is therefore no sign that it's stable. In the other limit, if its carbon can also become graphite with no barrier, which may be too easy, the precursor alone first goes on depositing at 250 °C in rev-vdW-DF2. Only bare C atoms and chains become graphite, so any other fragments can jam the face, and delay that by over 100 K. Each functional takes free Co(Me-amd)2 at its own lowest spin, with 1 unpaired electron in rev-vdW-DF2, but 3 in r²SCAN+rVV10. On the face they all began from rev-vdW-DF2's spin, so one that favours another may bind it too weakly, by up to several tenths of an eV. Near or below the simulated amounts of C*, DFT's layers rebuild the face or react, so their saturation is unsure, and a real face may go on reacting.", "rev-vdW-DF2": {"outcomes": {"50 to 650 °C": "no growth of Co, with solid C favoured"}, "°C": [100, 150, 200, 250, 300, 350, 400], "Co in a cycle": [0, 0, 0.0071, 0, 0, 0, 0], "Co from the precursor alone, with no sink for its carbon": [0, 0, 0, 0, 0, 0, 0], "Co from the precursor alone, if its residues can form solids, and its carbon graphite, with no barrier": [0, 0, 0, 0.4, 1.8, 12, 78], "C left in broken ligands by its first dose": [12, 12, 12, 11, 9.8, 14, 14], "at_400_°C_where_the_cycles_give_no_growth": {"left_on_each_nm2": {"C*": 14}, "most_limiting_step": "The face is still slowly filling with C, of which the doses remove less than they bring."}}, "r²SCAN+rVV10": {"outcomes": {"50 to 650 °C": "no growth of Co, with solid C favoured"}, "°C": [100, 150, 200, 250, 300, 350, 400], "Co in a cycle": [0.0054, 0, 0, 0, 0, 0, 0], "Co from the precursor alone, with no sink for its carbon": [0.0061, 0, 0, 0, 0, 0, 0], "Co from the precursor alone, if its residues can form solids, and its carbon graphite, with no barrier": [0.0061, 0, 0, 0.0067, 0.32, 2.2, 9.3], "C left in broken ligands by its first dose": [12, 12, 12, 12, 12, 8.2, 9.5], "at_400_°C_where_the_cycles_give_no_growth": {"left_on_each_nm2": {"C2*": 4.4, "C*": 1.1}, "most_limiting_step": "None was found within a few cycles, but making C2H2* → C2H2(g) ten times faster both ways helps later. Over the last 20 of 200 more cycles the mean growth is 3.3e-06 with that haste, and 5.9e-07 without. No other step was followed so long."}}, "optB88-vdW": {"outcomes": {"50 to 650 °C": "no growth of Co, with solid C favoured"}, "°C": [100, 150, 200, 250, 300, 350, 400], "Co in a cycle": [0, 0, 0, 0, 0, 0, 0], "Co from the precursor alone, with no sink for its carbon": [0, 0, 0, 0.02, 0, 0, 0], "Co from the precursor alone, if its residues can form solids, and its carbon graphite, with no barrier": [0, 0, 0, 0.052, 0.79, 2.6, 14], "C left in broken ligands by its first dose": [12, 12, 12, 12, 10, 11, 14], "at_400_°C_where_the_cycles_give_no_growth": {"left_on_each_nm2": {"C*": 14}, "most_limiting_step": "The face is still slowly filling with C, of which the doses remove less than they bring."}}, "RPBE": {"outcomes": {"50 to 650 °C": "no growth of Co"}, "°C": [100, 150, 200, 250, 300, 350, 400], "Co in a cycle": [0, 0, 0, 0, 0, 0, 0], "Co from the precursor alone, with no sink for its carbon": [0, 0, 0, 0, 0, 0, 0], "Co from the precursor alone, if its residues can form solids, and its carbon graphite, with no barrier": [0, 0, 0, 0, 0, 0, 0], "C left in broken ligands by its first dose": [0, 0, 0, 0, 0, 0, 0], "at_400_°C_where_the_cycles_give_no_growth": {"left_on_each_nm2": {}}}, "rev-vdW-DF2, if every adsorbate crowds every other": {"50 to 650 °C": "no growth of Co, with solid C favoured"}}, "one_simulated_cycle": {"about": "Cycle 100 of rev-vdW-DF2's simulation at 400 °C, on each nm². Only the largest amounts are given.", "doses": [{"dose": "Co(Me-amd)2", "gases_given_off_less_taken_up": {}, "left_after_its_purge": {"C*": 14}}, {"dose": "(CH3)3CNH2", "gases_given_off_less_taken_up": {}, "left_after_its_purge": {"C*": 14}}]}, "simulated_window_up_to_400_°C": {"rev-vdW-DF2": "none", "r²SCAN+rVV10": "none", "optB88-vdW": "none", "RPBE": "none", "agreement": "No functional has one.", "rev-vdW-DF2, if every adsorbate crowds every other": "none", "rev-vdW-DF2, if the steps whose tops weren't found have no barrier": "none"}}